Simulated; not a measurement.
{"fragment": "CH3CHCHC", "formula": "C4H5", "face": "Ir(211)", "about": "Part of a network of reactions for the thermal atomic layer deposition of Ir on itself. The slab was cut from the crystal at rev-vdW-DF2's lattice (a = 3.859 Å), and is 8.5 Å thick, with its lowest 50% of atoms held. It has (111) terraces three atoms wide, between (100) steps. In rev-vdW-DF2's tests of this slab with Cl, CO and an adatom, a finer k-mesh than the energies' moved an energy of adsorption by up to 0.008 eV (0.4%), a wider cell (where the site was the same) by 0.009 eV (0.5%), and more held layers by 0.02 eV (1.2%), where the percentages are of those energies' mean size.", "method": "Plane-wave PAW DFT. rev-vdW-DF2 made the structures and vibrations, from starts that learned potentials proposed, and r²SCAN+rVV10, optB88-vdW and RPBE are single points on those structures. optB88-vdW is close kin to rev-vdW-DF2, so their agreement shows little, and RPBE has no dispersion, so it binds large fragments too weakly. A star marks what is adsorbed. Each fragment is alone in its cell on a clean face, where a film that grows is crowded and rough. Energies are electronic, with no zero-point energy unless they say so. The slab is Ir72, with its lowest 36 atoms held, in a cell of 1.09 nm² by 25 Å, with a dipole correction. Its k-mesh is 2×2 shifted for structures and 3×3 shifted for energies, which are extrapolated from a Gaussian smearing of 0.2 eV. Each energy had a search for lower electronic states. rev-vdW-DF2's also tested for a magnet, and the other methods have spin only where it found one. Free molecules and solids were relaxed in rev-vdW-DF2 too, in cells and meshes of their own, and each method has one cutoff for them and the slab. Atoms count as bonded within 1.22 times the sum of their covalent radii plus 0.1 Å, and hollows of different stacking aren't told apart. Wavenumbers are with the slab held still, so by the reduced mass the stretch of a bond to one of its atoms is too low, by up to about half where that atom is much the lighter.", "search": "The learned potential PET-MAD relaxed 112 starts, which were made by docking it at random sites. It then tried 64 changes to the lowest. Another learned potential relaxed 144 more starts. DFT relaxed 5 of the proposed structures.", "known_errors": ["Against 9 binding energies of H, O and small molecules on Ru, Rh and Ir, derived from measurements, the mean absolute error was 0.33 eV (29% of the mean size) in rev-vdW-DF2, 0.49 (43%) in r²SCAN+rVV10, 0.33 (29%) in optB88-vdW and 0.29 (25%) in RPBE. In rev-vdW-DF2, all of them were too strong. RPBE's error is mostly that of NH₃ and two alkanes, which it binds too weakly or not at all. In rev-vdW-DF2, 7 differences between them of over 0.2 eV (0.61 on average) were 25% off, and 100% had the right sign. So rev-vdW-DF2 missed our pass mark (0.2 eV and 25%, with differences under 50% off and 85% right in sign). Trends between faces are barely tested. No measured case had a halogen, a precursor or a large ligand, or was on Mo or a compound.", "A random 75 early fragments were searched again, about three times as hard and from another seed. In rev-vdW-DF2 that found a state over 0.1 eV lower (3% of a mean formation energy) in 6 of them, by at most 0.8 eV. The larger ones among them had had about 50 to 65 starts on PET-MAD, where later ones have 112."], "first_starts_that_became_something_else_on_PET-MAD": {"cyclo[CCH(CH3)CH]*": 1, "CH3CHCC* + H*": 1, "CH3CH(C)CH*": 1}, "formation_energy_eV": {"reaction": "4 CH4(g) → CH3CHCHC* + 5.5 H2(g)", "rev-vdW-DF2": 2.42, "r²SCAN+rVV10": 2.64, "optB88-vdW": 2.56, "RPBE": 3.88, "range": "1.46 eV, 51% of their mean size (0.22 eV without RPBE)", "signs": "agree"}, "in_rev-vdW-DF2": {"bonded": "C to 3 Ir; C to 1 Ir (×2)", "bonds_to_the_slab_Å": {"C1–Ir(s)": [2.03, 2.04, 2.04], "C2–Ir(s)": [2.3], "C4–Ir(s)": [2.12]}, "own_bonds_Å": {"C1–C2": 1.47, "C2–H3": 1.1, "C2–C4": 1.49, "C4–H5": 1.1, "C4–C6": 1.51, "C6–H7": 1.1, "C6–H8": 1.1, "C6–H9": 1.1}, "bader_charge_e": -0.37, "bader_charges_e": {"C1": -0.36, "C2": -0.08, "H3": 0.06, "C4": -0.09, "H5": 0.04, "C6": 0.03, "H7": 0.01, "H8": 0.01, "H9": 0.01}, "work_function_eV": {"clean": 5.53, "with_it": 5.01}, "d_band_centre_of_the_bonded_atoms_when_clean_eV": -2.1, "largest_move_of_a_slab_atom_Å": 0.14, "wavenumbers_cm-1": "78 150 184 248 281 360 445 484 507 610 751 895 896 1011 1066 1077 1096 1221 1295 1352 1422 1435 2912 2936 2945 2984 3020", "poses_and_their_eV_above_it_on_the_structures_mesh": [["C to 3 Ir; C to 1 Ir (×2)", 0.0], ["C to 3 Ir; C to 1 Ir (×2)", 0.05], ["C to 3 Ir; C to 1 Ir (×2)", 0.34]], "structure_Å": "C1 0.00 0.00 0.13; C2 -0.75 -0.58 1.25; H3 -1.20 0.14 1.96; C4 -0.21 -1.86 1.79; H5 0.89 -1.85 1.86; C6 -0.87 -2.40 3.04; H7 -0.62 -1.76 3.90; H8 -1.96 -2.43 2.94; H9 -0.52 -3.42 3.26; Ir(s) 0.92 -1.17 -1.26; Ir(s) -1.23 0.62 -1.37; Ir(s) 1.25 1.44 -0.58; Ir(s) -2.61 -1.19 0.04; Ir(s) -0.58 -3.01 0.04"}, "run_times": ["a search for a fragment's poses with the learned potential PET-MAD (81 atoms): 748 s on 16 vCPUs (Intel Xeon).", "relaxations with a learned potential, and not DFT (81 atoms): 20 s on one shared H100.", "rev-vdW-DF2 relaxation of a slab, 6 runs (72 to 81 atoms): 37 to 421 s each on 16 vCPUs (AMD EPYC, Intel Xeon).", "rev-vdW-DF2 single point on a slab, with a search for lower electronic states, 3 runs (72 to 81 atoms): 23 to 1,054 s each on 16 vCPUs (AMD EPYC, Intel Xeon).", "r²SCAN+rVV10 single point on a slab, with a search for lower electronic states, 2 runs (72 to 81 atoms): 120 to 399 s each on 16 vCPUs (AMD EPYC, Intel Xeon).", "optB88-vdW single point on a slab, with a search for lower electronic states, 2 runs (72 to 81 atoms): 48 to 57 s each on 16 vCPUs (AMD EPYC).", "RPBE single point on a slab, with a search for lower electronic states, 2 runs (72 to 81 atoms): 37 to 128 s each on 16 vCPUs (AMD EPYC, Intel Xeon).", "rev-vdW-DF2 force constants of an adsorbate by finite differences in the DFT code, 2 runs (81 atoms): 377 to 1,181 s each on 16 vCPUs (AMD EPYC, Intel Xeon)."]}